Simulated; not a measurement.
{"material": "Cu(001) on LaInO₃(100) (orthorhombic perovskite structure)", "family": "metal films on oxides and halides", "design": {"metal": "Cu(001)", "substrate": "LaInO3(100)"}, "interface": "Cu(001) on LaInO₃(100) (orthorhombic perovskite structure)", "metal_structure": "fcc", "model": "A clean film on a clean face, at 0 K. It is strained to a common cell with at least six of its atoms to a layer, and never to a smaller one or a multiple of that, even where the two lattices match, so it usually meets the face at many different sites. The work of adhesion is the work to part them, or twice the metal's surface energy if that is less. The contact angle follows from it by the Young–Dupré equation.", "method": "r²SCAN+rVV10 with PAW at 450 eV, in the DFT code. The learned potential PET-MAD searched for the face's reconstruction and the film's placing, and DFT relaxed the lowest that it found, with the ceramic's lower half held and the film's outer layers rigid. There is no dipole correction. Each material's crystal and surface energy, and an insulator's band edges, were calculated once beforehand, and aren't among this design's timed runs.", "check_against_measurements": {"summary": "The work of adhesion was compared with published wetting, mostly read at second hand (Harding 1970, Ogino 1973, Li 1992, Gladkikh 2015, and others). Nearly all is of liquid drops, whose works were divided by 0.78, the median ratio of the liquids' measured tensions to the calculated surface energies. On 46 pairs, changes were 0.73 J/m² off, against 0.84 for predicting none, but changes of substrate alone were no better than predicting none, and Fe, Co and Ni on silica came out about 1 J/m² too low. So the least change is supported only for a change of metal. A single contact angle, fitted to all pairs, does better, at 0.60. Pairs that reacted in the laboratory were left out, though some are allowed here, such as Ti on MgO. The angle was not scored, and the height and the barrier are unchecked. Three pairs that were found later, on Y₂O₃ and BaTiO₃, were missed by 0.4 to 0.6 J/m², and leave those figures nearly as they are. Only 16 of the listed crystals were compared, so the rest are unchecked, as are films of Sb, Bi and compounds.", "properties": {"work of adhesion": {"bar": "missed, with an error in a change of 0.73 J/m² where at most 0.45 was allowed, and 73% of signs right where 80% were needed", "least_change_taken_as_resolved": "0.8 J/m²"}}, "failed": {"a work of adhesion's change between two substrates": "an error in a change of 0.68 J/m², against a bar of 0.45 and 0.60 for predicting no change"}}, "work_of_adhesion_J_per_m2": 1.48, "work_to_part_J_per_m2": 1.48, "work_to_part_before_sides_relax_J_per_m2": 2.06, "work_to_part_by_PET_MAD_J_per_m2": 1.07, "given_back_as_sides_relax_J_per_m2": {"film": 0.1, "ceramic": 0.48}, "contact_angle_degrees": 105, "metal_surface_energy_J_per_m2": 2.02, "ceramic_surface_energy_mean_of_both_faces_J_per_m2": 1.37, "first_layer_above_highest_ceramic_atom_angstrom": 1.67, "first_layer_to_nearest_ceramic_atom": {"Cu–O": {"least_angstrom": 1.9, "mean_angstrom": 2.5, "film_atoms": 15, "film_atoms_near_the_least": 8, "near_means_within_angstrom": 0.35}, "Cu–La": {"least_angstrom": 2.94, "mean_angstrom": 3.48, "film_atoms": 15, "film_atoms_near_the_least": 4, "near_means_within_angstrom": 0.35}, "Cu–In": {"least_angstrom": 2.72, "mean_angstrom": 3.25, "film_atoms": 15, "film_atoms_near_the_least": 5, "near_means_within_angstrom": 0.35}}, "in_the_top_angstrom_of_a_cell_of_the_bare_face": "3 O, 1 La and 2 In", "area_angstrom2": 94.0, "film_principal_strains": [0.0155, -0.0268], "angle_as_laid_between_film_shortest_in_plane_bond_and_face_shortest_repeat_degrees": 25.6, "k_mesh": [5, 2, 1], "electron_barrier_with_HSE06_edges_eV": 1.41, "ceramic_HSE06_gap_on_its_mesh_eV": 4.39, "barrier_range_over_the_middle_atoms_eV": 0.34, "barrier_definition": "The bulk's HSE06 conduction edge, lined up on the electrostatic potential at the slab's middle atoms, less the slab's r²SCAN+rVV10 Fermi level. The range is the span of those atoms' line-ups. That span is between single sites of a thin, relaxed slab, and isn't the mean's error. In 173 test designs the innermost atoms alone moved the mean by at most about 0.25 eV.", "bulk_HSE06_and_r2SCAN_edges_seconds_on_16_CPUs": 162, "crystals": ["LaInO₃ is indexed in Pnma, with a = 5.934 Å, b = 8.219 Å, c = 5.718 Å, as DFT relaxed it. It started from the Crystallography Open Database's entry 2013696, which PET-MAD relaxed first."], "structure_relaxed_by_PET_MAD": {"cell_angstrom": [[0.0, 5.718, 0.0], [-16.438, 0.0, 0.0], [0.0, 0.0, 28.936]], "elements": ["O", "O", "O", "O", "La", "La", "O", "O", "In", "In", "In", "In", "O", "O", "La", "La", "O", "O", "O", "O", "O", "O", "O", "O", "La", "La", "O", "O", "In", "In", "In", "In", "O", "O", "La", "La", "O", "O", "O", "O", "O", "O", "O", "O", "La", "La", "O", "O", "In", "In", "In", "In", "O", "O", "La", "La", "O", "O", "O", "O", "O", "O", "O", "O", "La", "La", "O", "O", "In", "In", "In", "In", "O", "O", "La", "La", "O", "O", "O", "O", "Cu", "Cu", "Cu", "Cu", "Cu", "Cu", "Cu", "Cu", "Cu", "Cu", "Cu", "Cu", "Cu", "Cu", "Cu", "Cu", "Cu", "Cu", "Cu", "Cu", "Cu", "Cu", "Cu", "Cu", "Cu", "Cu", "Cu", "Cu", "Cu", "Cu", "Cu", "Cu", "Cu", "Cu", "Cu", "Cu", "Cu", "Cu", "Cu", "Cu", "Cu", "Cu", "Cu", "Cu", "Cu", "Cu", "Cu", "Cu", "Cu", "Cu", "Cu", "Cu", "Cu", "Cu", "Cu", "Cu", "Cu", "Cu", "Cu", "Cu"], "positions_angstrom": [[-4.254, 1.949, 5.5], [-12.473, 1.949, 5.5], [-8.079, 1.949, 5.5], [-16.298, 1.949, 5.5], [-2.056, 2.728, 6.146], [-10.276, 2.728, 6.146], [-6.166, 5.07, 6.036], [-14.385, 5.07, 6.036], [-16.324, 0.088, 6.436], [-8.105, 0.088, 6.436], [-4.227, 0.088, 6.436], [-12.446, 0.088, 6.436], [-2.057, 0.398, 6.503], [-10.276, 0.398, 6.503], [-6.167, 2.8, 6.546], [-14.386, 2.8, 6.546], [-3.632, 4.03, 7.494], [-11.851, 4.03, 7.494], [-0.48, 4.03, 7.493], [-8.699, 4.03, 7.493], [-4.57, 1.062, 8.282], [-12.79, 1.062, 8.282], [-7.757, 1.064, 8.28], [-15.976, 1.064, 8.28], [-2.056, 5.594, 8.975], [-10.276, 5.594, 8.975], [-6.165, 3.534, 9.017], [-14.384, 3.534, 9.017], [-16.404, 2.884, 9.302], [-8.184, 2.884, 9.302], [-4.146, 2.883, 9.303], [-12.365, 2.883, 9.303], [-2.055, 2.26, 9.425], [-10.274, 2.26, 9.425], [-6.165, 0.092, 9.75], [-14.384, 0.092, 9.75], [-3.622, 4.599, 10.513], [-11.841, 4.599, 10.513], [-0.487, 4.599, 10.513], [-8.706, 4.599, 10.513], [-4.57, 1.764, 11.155], [-12.788, 1.758, 11.138], [-7.742, 1.765, 11.152], [-15.963, 1.762, 11.136], [-2.065, 2.971, 11.932], [-10.278, 2.976, 11.949], [-6.162, 5.116, 12.176], [-14.384, 5.125, 12.185], [-0.027, 0.017, 12.303], [-8.24, 0.014, 12.319], [-4.091, 0.006, 12.328], [-12.301, 0.008, 12.308], [-2.063, 0.67, 12.542], [-10.267, 0.674, 12.554], [-6.151, 2.751, 12.675], [-14.364, 2.752, 12.653], [-3.596, 3.969, 13.549], [-11.831, 3.964, 13.488], [-0.517, 3.963, 13.461], [-8.738, 3.993, 13.532], [-4.572, 1.181, 14.126], [-12.764, 1.19, 14.088], [-7.75, 1.188, 14.12], [-15.984, 1.192, 14.087], [-2.04, 5.646, 14.91], [-10.305, 5.654, 14.919], [-6.168, 3.467, 14.976], [-14.389, 3.398, 14.978], [-0.034, 2.897, 15.332], [-8.239, 2.892, 15.398], [-4.083, 2.872, 15.45], [-12.321, 2.862, 15.426], [-2.017, 2.187, 15.767], [-10.265, 2.266, 15.727], [-6.174, 5.711, 15.432], [-14.374, 5.685, 15.381], [-3.782, 4.919, 16.343], [-12.129, 4.873, 16.178], [-0.205, 4.877, 16.127], [-8.509, 4.938, 16.329], [-12.701, 7.331, 18.0], [-11.538, 5.027, 18.006], [-10.408, 8.249, 17.828], [-14.816, 6.182, 18.248], [-13.727, 9.573, 18.118], [-18.125, 7.44, 17.827], [-16.982, 5.029, 18.002], [-15.867, 8.386, 18.078], [-20.393, 6.234, 17.891], [-19.315, 9.675, 17.976], [-23.55, 7.298, 18.059], [-22.49, 5.002, 18.307], [-21.442, 8.416, 18.049], [-25.646, 6.047, 17.962], [-24.6, 9.5, 17.981], [-11.997, 8.961, 19.797], [-10.942, 6.68, 19.758], [-9.888, 4.401, 19.771], [-14.249, 7.885, 19.891], [-13.127, 5.556, 19.864], [-17.615, 9.056, 19.767], [-16.556, 6.762, 19.824], [-15.393, 4.431, 19.858], [-19.719, 7.852, 19.76], [-18.67, 5.618, 19.749], [-23.063, 8.982, 19.88], [-21.904, 6.736, 19.872], [-20.803, 4.407, 19.89], [-25.269, 7.863, 19.772], [-24.169, 5.592, 19.892], [-12.625, 7.29, 21.655], [-11.529, 5.003, 21.655], [-10.433, 8.434, 21.655], [-14.817, 6.146, 21.655], [-13.721, 9.577, 21.655], [-18.104, 7.29, 21.655], [-17.008, 5.003, 21.655], [-15.912, 8.434, 21.655], [-20.296, 6.146, 21.655], [-19.2, 9.577, 21.655], [-23.584, 7.29, 21.655], [-22.488, 5.003, 21.655], [-21.392, 8.434, 21.655], [-25.775, 6.146, 21.655], [-24.68, 9.577, 21.655], [-12.077, 9.005, 23.436], [-10.981, 6.718, 23.436], [-9.885, 4.431, 23.436], [-14.269, 7.862, 23.436], [-13.173, 5.575, 23.436], [-17.556, 9.005, 23.436], [-16.46, 6.718, 23.436], [-15.364, 4.431, 23.436], [-19.748, 7.862, 23.436], [-18.652, 5.575, 23.436], [-23.036, 9.005, 23.436], [-21.94, 6.718, 23.436], [-20.844, 4.431, 23.436], [-25.227, 7.862, 23.436], [-24.132, 5.575, 23.436]]}, "structure_relaxed_by_DFT": {"cell_angstrom": [[0.0, 5.718, 0.0], [-16.438, 0.0, 0.0], [0.0, 0.0, 28.936]], "elements": ["O", "O", "O", "O", "La", "La", "O", "O", "In", "In", "In", "In", "O", "O", "La", "La", "O", "O", "O", "O", "O", "O", "O", "O", "La", "La", "O", "O", "In", "In", "In", "In", "O", "O", "La", "La", "O", "O", "O", "O", "O", "O", "O", "O", "La", "La", "O", "O", "In", "In", "In", "In", "O", "O", "La", "La", "O", "O", "O", "O", "O", "O", "O", "O", "La", "La", "O", "O", "In", "In", "In", "In", "O", "O", "La", "La", "O", "O", "O", "O", "Cu", "Cu", "Cu", "Cu", "Cu", "Cu", "Cu", "Cu", "Cu", "Cu", "Cu", "Cu", "Cu", "Cu", "Cu", "Cu", "Cu", "Cu", "Cu", "Cu", "Cu", "Cu", "Cu", "Cu", "Cu", "Cu", "Cu", "Cu", "Cu", "Cu", "Cu", "Cu", "Cu", "Cu", "Cu", "Cu", "Cu", "Cu", "Cu", "Cu", "Cu", "Cu", "Cu", "Cu", "Cu", "Cu", "Cu", "Cu", "Cu", "Cu", "Cu", "Cu", "Cu", "Cu", "Cu", "Cu", "Cu", "Cu", "Cu", "Cu"], "positions_angstrom": [[-4.254, 1.949, 5.5], [-12.473, 1.949, 5.5], [-8.079, 1.949, 5.5], [-16.298, 1.949, 5.5], [-2.056, 2.728, 6.146], [-10.276, 2.728, 6.146], [-6.166, 5.07, 6.036], [-14.385, 5.07, 6.036], [-16.324, 0.088, 6.436], [-8.105, 0.088, 6.436], [-4.227, 0.088, 6.436], [-12.446, 0.088, 6.436], [-2.057, 0.398, 6.503], [-10.276, 0.398, 6.503], [-6.167, 2.8, 6.546], [-14.386, 2.8, 6.546], [-3.632, 4.03, 7.494], [-11.851, 4.03, 7.494], [-0.48, 4.03, 7.493], [-8.699, 4.03, 7.493], [-4.57, 1.062, 8.282], [-12.79, 1.062, 8.282], [-7.757, 1.064, 8.28], [-15.976, 1.064, 8.28], [-2.056, 5.594, 8.975], [-10.276, 5.594, 8.975], [-6.165, 3.534, 9.017], [-14.384, 3.534, 9.017], [-16.404, 2.884, 9.302], [-8.184, 2.884, 9.302], [-4.146, 2.883, 9.303], [-12.365, 2.883, 9.303], [-2.055, 2.26, 9.425], [-10.274, 2.26, 9.425], [-6.165, 0.092, 9.75], [-14.384, 0.092, 9.75], [-3.622, 4.599, 10.513], [-11.841, 4.599, 10.513], [-0.487, 4.599, 10.513], [-8.706, 4.599, 10.513], [-4.571, 1.761, 11.145], [-12.788, 1.757, 11.132], [-7.745, 1.762, 11.142], [-15.967, 1.756, 11.127], [-2.067, 2.971, 11.938], [-10.283, 2.976, 11.958], [-6.165, 5.12, 12.17], [-14.387, 5.127, 12.171], [-0.031, 0.015, 12.3], [-8.246, 0.016, 12.316], [-4.09, 0.006, 12.324], [-12.303, 0.008, 12.306], [-2.065, 0.677, 12.541], [-10.272, 0.68, 12.553], [-6.153, 2.759, 12.659], [-14.372, 2.761, 12.641], [-3.604, 3.979, 13.551], [-11.84, 3.969, 13.483], [-0.518, 3.963, 13.451], [-8.742, 4.006, 13.535], [-4.578, 1.196, 14.1], [-12.773, 1.189, 14.077], [-7.753, 1.204, 14.092], [-15.984, 1.199, 14.063], [-2.055, 5.646, 14.905], [-10.317, 5.646, 14.915], [-6.177, 3.456, 14.98], [-14.398, 3.392, 14.976], [-0.045, 2.888, 15.334], [-8.243, 2.889, 15.396], [-4.097, 2.871, 15.457], [-12.331, 2.854, 15.431], [-2.03, 2.193, 15.76], [-10.268, 2.278, 15.698], [-6.179, 5.719, 15.38], [-14.386, 5.689, 15.347], [-3.808, 4.944, 16.33], [-12.135, 4.87, 16.163], [-0.226, 4.88, 16.1], [-8.516, 4.951, 16.327], [-12.7, 7.335, 17.985], [-11.538, 5.046, 17.978], [-10.417, 8.264, 17.82], [-14.813, 6.183, 18.209], [-13.72, 9.574, 18.078], [-18.091, 7.424, 17.831], [-16.974, 5.033, 17.971], [-15.84, 8.386, 18.052], [-20.375, 6.241, 17.874], [-19.309, 9.657, 17.934], [-23.547, 7.301, 18.028], [-22.485, 5.007, 18.256], [-21.452, 8.421, 18.027], [-25.636, 6.062, 17.927], [-24.603, 9.503, 17.963], [-12.005, 8.972, 19.76], [-10.946, 6.689, 19.726], [-9.886, 4.411, 19.727], [-14.246, 7.885, 19.863], [-13.137, 5.556, 19.827], [-17.597, 9.055, 19.731], [-16.542, 6.758, 19.795], [-15.38, 4.434, 19.816], [-19.719, 7.858, 19.722], [-18.669, 5.611, 19.707], [-23.057, 8.995, 19.845], [-21.907, 6.73, 19.837], [-20.806, 4.412, 19.839], [-25.259, 7.862, 19.736], [-24.158, 5.592, 19.848], [-12.623, 7.292, 21.6], [-11.527, 5.005, 21.6], [-10.431, 8.436, 21.6], [-14.815, 6.148, 21.6], [-13.719, 9.579, 21.6], [-18.102, 7.292, 21.6], [-17.007, 5.005, 21.6], [-15.911, 8.436, 21.6], [-20.294, 6.148, 21.6], [-19.198, 9.579, 21.6], [-23.582, 7.292, 21.6], [-22.486, 5.005, 21.6], [-21.39, 8.436, 21.6], [-25.774, 6.148, 21.6], [-24.678, 9.579, 21.6], [-12.075, 9.007, 23.38], [-10.979, 6.72, 23.38], [-9.883, 4.433, 23.38], [-14.267, 7.864, 23.38], [-13.171, 5.577, 23.38], [-17.554, 9.007, 23.38], [-16.459, 6.72, 23.38], [-15.363, 4.433, 23.38], [-19.746, 7.864, 23.38], [-18.65, 5.577, 23.38], [-23.034, 9.007, 23.38], [-21.938, 6.72, 23.38], [-20.842, 4.433, 23.38], [-25.226, 7.864, 23.38], [-24.13, 5.577, 23.38]]}, "run_times": ["search of a film's placings with PET-MAD (140 atoms): 132 s on 16 vCPUs (AMD EPYC).", "r²SCAN+rVV10 relaxation of a slab, 5 runs (60 to 140 atoms): 40 to 634 s each on 16 vCPUs (AMD EPYC, Intel Xeon).", "r²SCAN+rVV10 levels of a slab (140 atoms): 180 s on 16 vCPUs (AMD EPYC)."]}